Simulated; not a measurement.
{"formula": "Sc5Co2Ge", "space_group": "I4/mcm", "property": "orbital make-up of the electronic states", "method": {"name": "r²SCAN, with Löwdin's projections of the states", "program": "our DFT code", "known_error": "In our tests on 61 crystals, our DFT code and VASP agreed within 0.05 eV on a centre and 1 point on a share nine times in ten, but another choice of orbitals often changes a share by 10 to 60% of itself, and typically moves a centre by 0.1 eV, or by 0.3 for an early metal's d and 0.7 for a metal's p."}, "notes": ["Our DFT code projects the states on free atoms' orbitals, made orthogonal by Löwdin's method, and our own script averages over energy, so counts and shares are approximate.", "A shell's centre is the mean energy of the middle 80% of its filled states, over all its element's atoms, and its marks are the means around their 10% and 90% points. Its count includes its share of the bonds, so a formally empty shell has one too.", "Energies are from the Fermi level, and states are counted down to −12 eV, or −17 for Sc 3d, Ge 4s and Ge 4p. A shell may have gaps between its marks, so its centre is a mean and needn't be a level. Weight in a distant band can pull a mark far out, and the centre too.", "Densities of states are of both spins, and are converged to about 5%, except beside narrow peaks and in dips. Those at the Fermi level are averaged over about 0.1 eV, so beside a steep edge they take in its tail.", "The rest of the states lies in shells that aren't named, such as most elements' outer s, or in no orbital, as between the atoms. Most metals' empty p shells aren't projected on, so their neighbours' counts and shares take in part of that weight.", "The d shell of Sc is wide enough to take in part of the neighbours' states, so its weight in the filled states and at the Fermi level can be too high.", "The remaining notes are on the crystal's structure and ground state.", "r²SCAN puts the magnetic metals Cr, Fe and Co too low in energy beside many of their compounds, so one that has been made can seem unstable, most of all where that element is among its competing phases.", "r²SCAN can give a metal moments that are too large, or that the real one lacks, and can choose the wrong order."], "caution": "The crystal's structure or ground state is in some doubt; see the notes after the results.", "values": {"filled_shells": {"Sc 3d": {"electrons_per_atom": 1.8, "centre_eV": -1.63, "lower_mark_eV": -3.6, "upper_mark_eV": -0.2}, "Co 3d": {"electrons_per_atom": 7.9, "centre_eV": -1.95, "lower_mark_eV": -3.2, "upper_mark_eV": -0.8}, "Ge 4s": {"electrons_per_atom": 1.5, "centre_eV": -8.77, "lower_mark_eV": -9.1, "upper_mark_eV": -6.1}, "Ge 4p": {"electrons_per_atom": 3.6, "centre_eV": -2.52, "lower_mark_eV": -3.8, "upper_mark_eV": -1.0}}, "states_at_the_fermi_level_per_eV_per_atom": 0.77, "mean_states_per_eV_per_atom_in_ranges_from_the_fermi_level": {"−1.5 to 0 eV": 0.93, "−0.3 to 0 eV": 0.81, "0 to 0.3 eV": 0.78, "0 to 1.5 eV": 1.2}, "shares_at_the_fermi_level_percent": {"Sc 3d": 63, "Co 3d": 17, "Ge 4p": 2, "the rest": 17}, "states_at_the_fermi_level_per_eV_per_atom_of_its_element": {"Sc 3d": 0.79, "Co 3d": 0.52, "Ge 4s": 0.014, "Ge 4p": 0.15}}, "structure": {"cell": {"a": 6.676, "c": 13.717}, "sites": [["Sc", "4c", 0, 0, 0], ["Sc", "16l", 0.1752, 0.6752, 0.1399], ["Co", "8h", 0.3838, 0.8838, 0], ["Ge", "4a", 0, 0, 0.25]], "relaxed_in": "r²SCAN", "starting_structure": "a calculated one from the Alexandria database"}, "ground_state": {"method": "r²SCAN", "program": "our DFT code", "energy_above_hull_meV_per_atom": 74, "magnetic_order": "antiferromagnetic"}, "notes_on_the_results": {"notes": ["Within 1.5 eV of the Fermi level the density of states, per eV and atom and averaged over about 0.1 eV, is highest (1.67) at +0.95 eV. Within 1.5 eV of the Fermi level it is lowest (0.63) at −0.45 eV.", "The remaining notes are on the crystal's structure and ground state.", "In its magnetic order, a distortion strains the crystal by up to 0.4%, which is averaged out in the structure that is given."]}, "run_times": {"this_property": ["Our DFT code, r²SCAN single point with density of states (32 atoms, 100 k-points, 567-point k-mesh for the density of states, spin-polarised): 19 min on 32 vCPUs (Intel Xeon).", "Our DFT code, r²SCAN single point with density of states (32 atoms, 294 k-points, 567-point k-mesh for the density of states, spin-polarised): 12 min on 16 vCPUs (Intel Xeon).", "Together these used 13 vCPU-hours."]}}